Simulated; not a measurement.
{"material": "amorphous SiO₂/largely crystalline HfO₂ with an oxide layer of 50% P and 50% V, at 10.9×10¹⁴ cations/cm²", "family": "thinner and thicker dipole layers between amorphous silica and largely crystalline hafnia", "design": {"dopant": "P", "codopant": "V", "share": 50, "cations": 12}, "added_cations_1e14_per_cm2": {"P": 5.44, "V": 5.44}, "method": "Learned potentials made this structure. NEP89 quenched the two films, and PET-MAD relaxed them, and then, with every mass set to 25 u, melted the middle of the stack at 5000 K, held it at 3200 K for 4.5 ps, cooled it to 1400 K in 9 ps and then to 100 K, and relaxed it. r²SCAN at 500 eV (PAW, Γ point, dipole correction) then relaxed it for up to 12 steps, towards 0.12 eV/Å. Atoms tagged 0 stayed where the potentials put them, and those tagged 2 moved as one body. The undoped stacks' and crystalline oxides' values were calculated beforehand in the DFT code, with the same PAW files. A threshold shift is the vacuum step of a blank, which is the same stack with a layer of HfO₂, less this stack's. In trials with P alone, at eight cations a cell, no chain of bonds joined the silica to the hafnia in 3 of 16 cells. The shift of such a cell is that of two separate faces with the oxide between them, and not of a bonded gate stack. The blank's layer has as many cations as this one. What HSE06 adds to the blank is taken from a blank with eight. No cell was tested for whether bonds still join the silica to the hafnia.", "check_against_measurements": "At this dose the method failed its check. With La, Al and Y, mean shifts from the blank were 0.37 V off, where predicting no shift gives 0.29, though the three came out in the measured order. From the stack with no layer, which wasn't the check's zero, they were 0.20 V off. The measured values were interpolated or scaled from other doses, and the other elements and quantities are unchecked at this one. No measured shift was compared for P. No measured shift was compared for V.", "limits": "There is no silicon channel, gate metal or fixed charge, and the layer was put at the interface by hand. The potentials have no explicit long-range electrostatics. PET-MAD's energies favour large dipoles more than r²SCAN's do, so it probably exaggerates differences between layers. The slab's free faces can set its gap. The melt's height is fixed by an assumed volume for each oxide, which the added thickness mostly repeats.", "note": "This is one small glass. Its step scatters from glass to glass by 0.6 to 1.2 V, depending on the layer, so only the mean of many is a prediction. A state's shares are as the DFT code divides it among the atoms, and another division would give other shares.", "zero_of_the_shifts": "The blank only adds HfO₂ to HfO₂, which should shift nothing, yet its vacuum step lies 0.41 ± 0.05 V from that of the stack with no layer, for an unknown cause. So the zero of these shifts is unsure by about that much, and those from the blank were mostly more negative than the measured ones.", "left_out_of_the_mean_because": "the gap was under 0.2 eV", "r2SCAN": {"vacuum_step_hafnia_less_silica_eV": -0.59, "slab_gap_eV": 0.071, "highest_filled_state_shares": {"O": 0.18, "Si": 0.0, "Hf": 0.01, "V": 0.8, "P": 0.0}, "lowest_empty_state_shares": {"O": 0.27, "Si": 0.0, "Hf": 0.04, "V": 0.68, "P": 0.01}, "threshold_shift_V": -0.422, "largest_force_left_eV_per_angstrom": 0.083, "dopants": {"P": {"effective_coordination_number": 3.92, "oxygen_bond_angstrom": 1.533, "share_of_its_oxygens_on_Si": 0.35, "share_of_its_oxygens_on_Hf": 0.26}, "V": {"effective_coordination_number": 3.79, "oxygen_bond_angstrom": 1.73, "share_of_its_oxygens_on_Si": 0.04, "share_of_its_oxygens_on_Hf": 0.56}}, "Si_O_Si_bridges": 42, "oxygens_on_one_Si": 12, "O_O_bonds": 1}, "structure_from_the_learned_potentials": {"cell_angstrom": [10.5, 10.5, 32.0], "elements": "O O Si O O O O O O Si Si O Si Si Si O O O Si O O O Si O O O Si Si O O Si O O O Si O Si O O Si O O O O O Si O Si O Si Si O O Si Si Si O O O O O Si O O O O Si Si O O O O Hf O O Hf Hf O O Hf O O O Hf O O O O O O O O O Hf O O O Hf Hf O O Hf O Hf O O Hf O Hf O Hf O O O Hf O Hf Hf O O O O O Hf Hf O Hf Hf Hf Hf O O O O O O Hf O O O O Hf O O O O O O O O O O O V O O P P O P O O V V O O O O O O O O O V O P O O V P O O P O V O", "tags": "011110111000001011111011111000010110111000100010011000110110111011010101211221211111222112112222112221111222212121111222221121121111112211222222111111111111111111111111111111111111111111", "positions_angstrom": [[4.499, 5.243, 8.087], [1.957, 2.258, 9.547], [5.081, 3.746, 11.581], [9.499, 9.389, 12.478], [7.033, 8.254, 11.105], [5.368, 9.921, 7.917], [6.961, 4.811, 16.489], [5.621, 7.384, 13.005], [9.392, 6.684, 11.487], [0.792, 3.009, 8.738], [7.914, 2.068, 6.464], [8.447, 5.785, 8.597], [2.76, 0.124, 5.723], [0.438, 2.083, 5.953], [8.435, 7.595, 10.495], [2.792, 8.955, 5.31], [1.481, 5.977, 12.266], [10.26, 0.776, 10.82], [10.423, 6.214, 12.655], [7.66, 6.799, 9.249], [1.391, 9.18, 11.299], [0.823, 3.657, 5.568], [5.436, 7.997, 11.431], [5.859, 0.837, 9.962], [9.468, 8.793, 10.037], [7.944, 2.022, 10.34], [2.638, 2.255, 10.981], [3.788, 9.513, 8.111], [1.086, 4.467, 8.019], [6.609, 2.054, 5.458], [2.963, 7.455, 6.141], [4.844, 7.143, 10.202], [4.731, 3.863, 5.833], [6.062, 2.577, 12.144], [4.509, 5.623, 9.665], [4.02, 1.155, 5.305], [2.581, 4.877, 11.782], [10.424, 7.311, 13.873], [4.262, 9.092, 11.821], [8.201, 5.135, 7.14], [9.337, 1.757, 5.71], [6.716, 5.608, 6.571], [9.329, 2.75, 12.341], [8.079, 3.522, 7.168], [2.84, 0.066, 7.342], [6.01, 0.874, 8.333], [5.654, 4.752, 10.447], [5.057, 2.26, 5.991], [9.622, 5.495, 6.37], [9.451, 2.187, 10.816], [6.721, 1.431, 11.201], [3.342, 8.028, 7.618], [1.396, 0.926, 5.263], [5.08, 5.308, 6.558], [2.922, 9.791, 11.139], [7.52, 6.367, 16.394], [7.493, 1.018, 7.654], [2.746, 0.807, 11.694], [4.107, 2.794, 10.702], [1.676, 6.366, 6.158], [3.014, 5.33, 10.271], [8.285, 10.091, 13.249], [10.086, 3.231, 9.779], [4.261, 6.503, 5.76], [3.299, 9.709, 9.609], [8.947, 6.3, 15.63], [0.707, 5.04, 6.507], [10.34, 9.674, 11.117], [0.707, 1.94, 7.535], [1.863, 3.404, 11.861], [5.08, 1.998, 7.604], [7.246, 0.317, 12.251], [9.051, 4.697, 25.198], [5.549, 9.667, 23.112], [8.994, 7.638, 21.748], [3.799, 2.11, 26.303], [7.299, 2.111, 26.305], [2.563, 0.528, 19.272], [5.548, 6.059, 26.678], [3.662, 9.118, 22.432], [4.848, 7.415, 22.166], [6.703, 8.144, 20.417], [7.715, 5.537, 20.305], [8.444, 7.361, 19.639], [0.295, 8.833, 24.922], [9.052, 3.255, 26.727], [3.799, 8.832, 24.919], [0.77, 5.599, 21.177], [1.987, 10.074, 23.136], [3.803, 6.111, 24.72], [2.22, 5.819, 18.267], [3.767, 0.91, 21.661], [7.293, 8.831, 24.92], [9.044, 9.945, 25.205], [7.297, 6.113, 24.72], [9.044, 0.811, 26.678], [2.12, 4.369, 23.087], [0.123, 6.72, 22.607], [5.547, 9.949, 25.208], [7.304, 3.582, 24.912], [2.048, 3.252, 26.721], [0.276, 0.477, 22.566], [6.88, 1.117, 15.628], [4.821, 7.59, 19.917], [5.776, 2.06, 23.123], [0.299, 6.113, 24.718], [5.552, 4.699, 25.197], [5.548, 0.814, 26.684], [0.296, 7.356, 26.308], [8.937, 10.082, 23.111], [3.798, 7.357, 26.308], [4.327, 2.354, 19.003], [9.043, 8.501, 26.732], [4.994, 4.569, 23.04], [0.374, 3.782, 21.938], [2.165, 7.414, 22.712], [4.061, 2.722, 22.961], [0.297, 2.109, 26.302], [2.047, 6.057, 26.674], [3.801, 3.581, 24.91], [2.047, 0.81, 26.675], [0.295, 0.862, 24.719], [5.574, 2.821, 16.911], [7.611, 1.523, 22.696], [7.294, 7.356, 26.309], [10.077, 0.991, 19.431], [3.317, 4.344, 19.161], [2.047, 9.944, 25.203], [7.272, 8.956, 22.242], [3.571, 5.886, 22.449], [1.448, 1.92, 21.662], [9.697, 3.563, 20.05], [1.712, 3.107, 19.373], [9.573, 2.163, 22.544], [3.805, 0.862, 24.721], [2.047, 8.5, 26.731], [0.044, 2.574, 18.238], [0.762, 6.902, 16.156], [7.295, 0.862, 24.722], [0.299, 3.582, 24.908], [5.544, 8.504, 26.737], [2.051, 4.696, 25.197], [9.048, 6.059, 26.676], [5.55, 3.257, 26.723], [5.262, 4.896, 18.367], [1.221, 1.296, 17.081], [7.294, 3.103, 21.346], [10.18, 6.708, 18.793], [9.556, 8.771, 15.772], [3.198, 3.428, 17.14], [7.528, 7.002, 17.835], [2.563, 9.221, 16.503], [7.371, 8.918, 13.985], [0.671, 5.952, 17.668], [7.312, 3.431, 18.526], [4.678, 7.985, 17.922], [6.246, 4.047, 17.61], [8.67, 3.937, 13.156], [0.351, 9.714, 20.931], [4.143, 2.29, 17.452], [3.584, 3.401, 21.058], [0.8, 9.491, 18.43], [8.331, 1.707, 15.42], [3.992, 8.201, 16.351], [8.368, 3.301, 14.535], [6.49, 6.98, 15.282], [7.282, 0.162, 21.348], [3.661, 8.984, 20.476], [3.548, 6.801, 15.798], [5.07, 8.934, 14.98], [3.801, 5.912, 20.385], [9.037, 0.583, 14.27], [9.129, 1.98, 16.925], [2.886, 1.746, 20.472], [0.03, 4.419, 17.374], [10.313, 9.985, 19.516], [4.047, 4.634, 12.543], [9.939, 4.841, 13.373], [8.009, 3.919, 20.128], [6.121, 8.087, 14.276], [9.586, 4.919, 22.975], [7.564, 4.692, 12.563], [10.028, 7.452, 15.368], [3.87, 0.906, 16.951], [2.13, 0.026, 17.622], [9.006, 9.254, 19.278]]}, "structure_after_r2SCAN": {"cell_angstrom": [10.5, 10.5, 32.0], "elements": "O O Si O O O O O O Si Si O Si Si Si O O O Si O O O Si O O O Si Si O O Si O O O Si O Si O O Si O O O O O Si O Si O Si Si O O Si Si Si O O O O O Si O O O O Si Si O O O O Hf O O Hf Hf O O Hf O O O Hf O O O O O O O O O Hf O O O Hf Hf O O Hf O Hf O O Hf O Hf O Hf O O O Hf O Hf Hf O O O O O Hf Hf O Hf Hf Hf Hf O O O O O O Hf O O O O Hf O O O O O O O O O O O V O O P P O P O O V V O O O O O O O O O V O P O O V P O O P O V O", "tags": "011110111000001011111011111000010110111000100010011000110110111011010101211221211111222112112222112221111222212121111222221121121111112211222222111111111111111111111111111111111111111111", "positions_angstrom": [[4.499, 5.243, 8.087], [1.983, 2.285, 9.533], [5.122, 3.698, 11.557], [9.506, 9.413, 12.565], [7.057, 8.19, 11.167], [5.368, 9.921, 7.917], [6.863, 4.784, 16.563], [5.589, 7.354, 13.05], [9.476, 6.686, 11.522], [0.792, 3.009, 8.738], [7.914, 2.068, 6.464], [8.447, 5.785, 8.597], [2.76, 0.124, 5.723], [0.438, 2.083, 5.953], [8.469, 7.569, 10.562], [2.792, 8.955, 5.31], [1.548, 5.951, 12.31], [10.341, 0.739, 10.845], [10.488, 6.193, 12.701], [7.691, 6.773, 9.303], [1.404, 9.128, 11.361], [0.823, 3.657, 5.568], [5.454, 7.951, 11.485], [5.884, 0.825, 9.958], [9.471, 8.791, 10.11], [8.005, 1.917, 10.359], [2.658, 2.229, 10.974], [3.788, 9.513, 8.111], [1.086, 4.467, 8.019], [6.609, 2.054, 5.458], [2.963, 7.455, 6.141], [4.876, 7.098, 10.242], [4.731, 3.863, 5.833], [6.118, 2.555, 12.129], [4.533, 5.596, 9.672], [4.02, 1.155, 5.305], [2.632, 4.85, 11.804], [10.46, 7.25, 13.932], [4.284, 9.072, 11.803], [8.201, 5.135, 7.14], [9.337, 1.757, 5.71], [6.716, 5.608, 6.571], [9.406, 2.701, 12.349], [8.079, 3.522, 7.168], [2.84, 0.066, 7.342], [6.01, 0.874, 8.333], [5.675, 4.682, 10.395], [5.057, 2.26, 5.991], [9.622, 5.495, 6.37], [9.503, 2.129, 10.834], [6.758, 1.375, 11.214], [3.342, 8.028, 7.618], [1.396, 0.926, 5.263], [5.08, 5.308, 6.558], [2.926, 9.751, 11.149], [7.462, 6.322, 16.436], [7.493, 1.018, 7.654], [2.742, 0.775, 11.665], [4.14, 2.731, 10.707], [1.676, 6.366, 6.158], [3.042, 5.295, 10.281], [8.252, 10.069, 13.337], [10.092, 3.191, 9.782], [4.261, 6.503, 5.76], [3.274, 9.673, 9.605], [8.872, 6.254, 15.616], [0.707, 5.04, 6.507], [10.357, 9.647, 11.201], [0.707, 1.94, 7.535], [1.911, 3.381, 11.869], [5.08, 1.998, 7.604], [7.235, 0.26, 12.274], [8.916, 4.583, 25.273], [5.424, 9.572, 23.199], [8.903, 7.529, 21.797], [3.664, 1.996, 26.378], [7.164, 1.997, 26.38], [2.382, 0.468, 19.239], [5.413, 5.945, 26.753], [3.521, 9.039, 22.492], [4.712, 7.343, 22.254], [6.573, 8.066, 20.504], [7.522, 5.464, 20.306], [8.325, 7.313, 19.731], [0.16, 8.72, 24.997], [8.917, 3.141, 26.802], [3.664, 8.719, 24.994], [0.697, 5.489, 21.21], [1.83, 9.942, 23.216], [3.668, 5.997, 24.795], [2.122, 5.857, 18.388], [3.682, 0.805, 21.701], [7.158, 8.718, 24.995], [8.909, 9.832, 25.28], [7.162, 5.999, 24.795], [8.91, 0.697, 26.753], [1.995, 4.295, 23.173], [0.024, 6.575, 22.653], [5.412, 9.835, 25.283], [7.169, 3.469, 24.987], [1.913, 3.138, 26.796], [0.164, 0.418, 22.61], [6.74, 1.313, 15.646], [4.691, 7.539, 19.978], [5.609, 1.984, 23.238], [0.165, 6.0, 24.793], [5.417, 4.585, 25.272], [5.413, 0.7, 26.759], [0.161, 7.242, 26.383], [8.796, 9.982, 23.188], [3.663, 7.243, 26.383], [4.133, 2.327, 18.976], [8.908, 8.387, 26.807], [4.87, 4.49, 23.143], [0.267, 3.645, 21.897], [2.045, 7.299, 22.795], [3.885, 2.645, 22.994], [0.163, 1.996, 26.377], [1.912, 5.943, 26.749], [3.667, 3.467, 24.985], [1.912, 0.696, 26.75], [0.16, 0.748, 24.794], [5.286, 2.931, 16.854], [7.443, 1.461, 22.769], [7.159, 7.243, 26.384], [9.818, 0.991, 19.363], [3.161, 4.303, 19.284], [1.912, 9.83, 25.278], [7.138, 8.888, 22.308], [3.458, 5.785, 22.505], [1.387, 1.869, 21.895], [9.474, 3.518, 20.083], [1.521, 3.084, 19.584], [9.416, 2.075, 22.576], [3.67, 0.748, 24.796], [1.912, 8.386, 26.806], [-0.019, 2.552, 18.268], [0.642, 6.928, 16.271], [7.16, 0.749, 24.796], [0.165, 3.468, 24.983], [5.41, 8.39, 26.812], [1.916, 4.582, 25.272], [8.913, 5.945, 26.751], [5.415, 3.143, 26.798], [5.076, 4.928, 18.392], [1.015, 1.332, 17.066], [7.12, 3.047, 21.426], [10.114, 6.726, 18.968], [9.433, 8.746, 15.691], [2.906, 3.469, 17.25], [7.519, 6.974, 17.862], [2.506, 9.112, 16.611], [7.302, 8.9, 14.014], [0.578, 5.993, 17.806], [7.017, 3.332, 18.584], [4.634, 7.891, 17.99], [6.038, 4.05, 17.642], [8.71, 3.929, 13.075], [0.181, 9.787, 20.911], [3.889, 2.326, 17.421], [3.52, 3.386, 21.126], [0.51, 9.473, 18.375], [8.211, 1.829, 15.435], [3.899, 8.119, 16.432], [8.262, 3.363, 14.427], [6.438, 6.961, 15.326], [7.112, 0.1, 21.432], [3.504, 8.9, 20.542], [3.482, 6.727, 15.804], [4.987, 8.906, 15.016], [3.68, 5.877, 20.455], [8.915, 0.606, 14.365], [8.954, 2.175, 16.922], [2.845, 1.635, 20.474], [-0.07, 4.47, 17.507], [10.102, 9.986, 19.491], [4.112, 4.596, 12.524], [9.982, 4.802, 13.362], [7.789, 3.832, 20.156], [6.05, 8.076, 14.344], [9.51, 4.799, 23.016], [7.689, 4.672, 12.331], [9.954, 7.416, 15.404], [3.651, 0.993, 16.817], [1.94, 0.02, 17.623], [8.784, 9.229, 19.387]]}, "run_times": ["melt and quench of 2 cells with the learned potential PET-MAD, 64 runs (186 atoms): 2,482 to 6,458 s each on 4 vCPUs (AMD EPYC, Intel Xeon).", "r²SCAN relaxation, 127 runs (186 atoms): 178 to 1,046 s each on 16 vCPUs (AMD EPYC, Intel Xeon).", "HSE06 single point, 4 runs (186 atoms): 775 to 1,343 s each on 16 vCPUs (AMD EPYC, Intel Xeon)."]}